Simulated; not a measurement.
{"formula": "Pb2Sb2O7", "space_group": "Fd-3m", "property": "magnetocrystalline anisotropy and orbital moments", "method": {"name": "r²SCAN with spin–orbit coupling, by second variation with a local stand-in for r²SCAN's exchange–correlation kernel in the spins' response", "program": "dft", "known_error": "On 20 ferromagnetic metals in our tests, given their measured structures and orders, it had the measured easy direction for 15 and the anisotropy constant within a factor of two for 10, but another order can reverse its sign."}, "notes": ["These values belong to the calculated collinear order, which may well not be the real one, and another order would have others.", "The finest k-mesh has 125 points, with 170 empty bands and a smearing of 0.1 eV.", "By its cubic symmetry the crystal has no anisotropy of second order.", "An element's sites are numbered as they come in the structure.", "The remaining notes are on the crystal's structure and ground state.", "Without a U, r²SCAN can turn an insulating oxide or halide with moments into a metal.", "r²SCAN can give a metal moments that are too large, or that the real one lacks, and can choose the wrong order."], "caution": "The crystal's structure or ground state is in some doubt; see the notes after the results.", "values": {"anisotropy_constant_MJ_per_m3": null}, "structure": {"origin_choice": 2, "cell": {"a": 10.714}, "sites": [["Pb", "16c", 0, 0, 0], ["Sb", "16d", 0.5, 0.5, 0.5], ["O", "8a", 0.125, 0.125, 0.125], ["O", "48f", 0.4346, 0.125, 0.125]], "relaxed_in": "r²SCAN", "starting_structure": "a calculated one from the Materials Project"}, "ground_state": {"method": "r²SCAN", "program": "dft", "energy_above_hull_meV_per_atom": 93, "magnetic_order": "ferromagnetic", "kind_of_order_is_decided_in_this_method": false}, "notes_on_the_results": {"notes": ["None of the figures below is given as a value, since it is an oxide or a halide that comes out as a metal, which is often false and then spoils the anisotropy.", "Spin–orbit coupling is added to the collinear state by second variation. In r²SCAN the spin moments within atomic spheres are O1 0.12 μB.", "Orbital moments within atomic spheres, in second variation, with the spins along a, and positive where parallel to the atom's spin: O1 −0.003 μB.", "The remaining notes are on the crystal's structure and ground state.", "Another structure of this formula, one from the Materials Project in space group Ima2, lies 90 meV per atom below the crystal.", "The magnetic order is undecided, since no order with opposed spins was tried."]}, "run_times": {"this_property": ["r²SCAN single point with force-theorem magnetic anisotropy (22 atoms, 5×5×5 k-mesh, spin-polarised): 23 s on 16 vCPUs (AMD EPYC)."]}}